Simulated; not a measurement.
{"formula": "LiTmNiSn", "space_group": "F-43m", "property": "orbital make-up of the electronic states", "method": {"name": "r²SCAN, with Löwdin's projections of the states", "program": "our DFT code", "known_error": "In our tests on 61 crystals, our DFT code and VASP agreed within 0.05 eV on a centre and 1 point on a share nine times in ten, but another choice of orbitals often changes a share by 10 to 60% of itself, and typically moves a centre by 0.1 eV, or by 0.3 for an early metal's d and 0.7 for a metal's p."}, "notes": ["Our DFT code projects the states on free atoms' orbitals, made orthogonal by Löwdin's method, and our own script averages over energy, so counts and shares are approximate.", "A shell's centre is the mean energy of the middle 80% of its filled states, over all its element's atoms, and its marks are the means around their 10% and 90% points. Its count includes its share of the bonds, so a formally empty shell has one too.", "Energies are from the valence-band top, and states are counted down to −12 eV, or −17 for Tm 5d, Sn 5s and Sn 5p. A shell may have gaps between its marks, so its centre is a mean and needn't be a level. Weight in a distant band can pull a mark far out, and the centre too.", "The shares of the highest filled and the lowest empty state are means over any states that are degenerate with them. Those within 0.3 eV can differ, since a flatter band nearby can outweigh that state.", "The rest of the states lies in shells that aren't named, such as most elements' outer s, or in no orbital, as between the atoms. Most metals' empty p shells aren't projected on, so their neighbours' counts and shares take in part of that weight.", "The d shell of Tm is wide enough to take in part of the neighbours' states, so its weight in the filled states can be too high.", "These states are calculated without spin–orbit coupling, which would split Sn 5p.", "The remaining notes are on the crystal's structure and ground state.", "Tm is calculated as trivalent, with its 4f electrons held in the core, so their moment and levels are left out. Its PAW file is pslibrary's, regenerated with an added f projector that was set by agreement with VASP.", "Tm's empty 4f level may really lie below the conduction band, and narrow the gap.", "In an intermetallic compound, boride, carbide or silicide of a transition metal, the gap in r²SCAN can be too wide as well as too narrow.", "The ground state's values with spin–orbit coupling are our DFT code's without it, plus the changes that VASP finds in r²SCAN, since our DFT code can't add it with our PAW files that hold 4f electrons in the core."], "values": {"filled_shells": {"Tm 5d": {"electrons_per_atom": 2.5, "centre_eV": -2.22, "lower_mark_eV": -6.3, "upper_mark_eV": -0.5}, "Ni 3d": {"electrons_per_atom": 8.9, "centre_eV": -1.71, "lower_mark_eV": -2.8, "upper_mark_eV": -0.9}, "Sn 5s": {"electrons_per_atom": 1.3, "centre_eV": -8.05, "lower_mark_eV": -8.9, "upper_mark_eV": -5.5}, "Sn 5p": {"electrons_per_atom": 3.4, "centre_eV": -2.81, "lower_mark_eV": -4.6, "upper_mark_eV": -0.8}}, "shares_within_0.3_eV_of_the_valence_band_top_percent": {"Tm 5d": 65, "Sn 5p": 14, "Ni 3d": 12, "the rest": 8}, "shares_within_0.3_eV_of_the_conduction_band_bottom_percent": {"Tm 5d": 40, "Ni 3d": 38, "Sn 5p": 11, "Sn 5s": 1, "the rest": 10}, "shares_of_the_highest_filled_state_percent": {"Tm 5d": 74, "Sn 5p": 14, "Ni 3d": 4, "the rest": 8}, "shares_of_the_lowest_empty_state_percent": {"Ni 3d": 45, "Tm 5d": 37, "Sn 5p": 8, "Sn 5s": 1, "the rest": 10}}, "structure": {"cell": {"a": 6.445}, "sites": [["Li", "4a", 0, 0, 0], ["Tm", "4c", 0.25, 0.25, 0.25], ["Ni", "4b", 0.5, 0.5, 0.5], ["Sn", "4d", 0.75, 0.75, 0.75]], "relaxed_in": "r²SCAN", "starting_structure": "a calculated one from the Open Quantum Materials Database"}, "ground_state": {"method": "r²SCAN", "program": "our DFT code", "energy_above_hull_meV_per_atom": 0, "magnetic_order_without_4f_moments": "none"}, "run_times": {"this_property": ["Our DFT code, r²SCAN single point with density of states (4 atoms, 8×8×8 k-mesh, 15×15×15 k-mesh for the density of states): 19 s on 4 vCPUs (Intel Xeon)."]}}